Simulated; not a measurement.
{"formula": "Na2PbPa2O7", "space_group": "Imm2", "property": "refractive index and optical absorption", "method": {"name": "r²SCAN with spin–orbit coupling, by independent particles, with the shift that would give HSE06's gap without the coupling, and without excitons, local fields or phonons", "program": "dft", "known_error": "In our tests it missed 15 measured gaps of compounds of Tl, Pb or Bi by 0.4 eV on average, mostly too low, and eight refractive indices were 4% too high."}, "notes": ["Each transition is smeared by 0.1 eV, which limits how well an onset is placed.", "r²SCAN misplaces the f levels of Pa, so the transitions from or to them are unreliable.", "The remaining notes are on the crystal's structure and ground state.", "Few compounds of Pa have been made, so a missing competing phase is likelier than usual.", "Where empty 5f levels set the gap, that in r²SCAN can be far narrower than a hybrid functional's, and we haven't tested it against measurement.", "With spin–orbit coupling a gap in r²SCAN is usually too narrow, so it needn't be nearer the real one than the gap without."], "structure": {"cell": {"a": 4.401, "b": 20.336, "c": 4.382}, "sites": [["Na", "4d", 0, 0.2564, 0], ["Pb", "2a", 0, 0, 0.3783], ["Pa", "4d", 0, 0.3903, 0.4987], ["O", "2b", 0, 0.5, 0.5685], ["O", "4d", 0, 0.0921, 0.0314], ["O", "4d", 0, 0.29, 0.4995], ["O", "4d", 0, 0.3916, 0.002]], "relaxed_in": "r²SCAN", "starting_structure": "a calculated one from the Alexandria database"}, "values": {"refractive_index_at_long_wavelengths": 1.97, "electronic_permittivity": 3.9, "refractive_index_at_589_nm": 2.02, "refractive_index_at_589_nm_by_polarisation": {"along a": 1.99, "along b": 2.05, "along c": 2.03}, "birefringence_at_long_wavelengths": 0.052, "birefringence_at_589_nm": 0.052, "abbe_number": 29, "onset_of_direct_absorption_at_1_per_μm_eV": 4.7, "onset_above_band_gap_eV": 0.53, "onset_of_direct_absorption_at_10_per_μm_eV": 5.18, "direct_absorption_at_589_nm_per_μm": 0, "efficiency_of_an_ideal_solar_cell_0.5_μm_thick_by_direct_absorption_percent": 0.0}, "ground_state": {"method": "r²SCAN", "program": "dft", "energy_above_hull_meV_per_atom": 68, "magnetic_order": "none"}, "notes_on_the_results": {"notes": ["Every transition is moved up by 1.25 eV, which without the coupling would make the least direct gap 5.02 eV, as in HSE06. The coupling narrows r²SCAN's least direct gap by 0.59 eV, to 3.19 eV, which the shift makes 4.44 eV. It narrows r²SCAN's band gap by 0.72 eV, and the same change turns the 4.89 eV in HSE06 into 4.17 eV.", "Some polarisation reaches 1 per μm at 4.63 eV, and at 4.78 eV all of them do, a spread of 0.15 eV. By axis, it is first reached at 4.78 eV along a, 4.63 eV along b and 4.72 eV along c.", "Up to 11 eV, the mean ε₂, smoothed by 0.1 eV, has peaks of 5.5 at 7.2 eV and 5.0 at 8.8 eV.", "Without the coupling, by the same functional and shift, absorption would reach 1 per μm at 5.11 eV, which is 0.22 eV above its band gap of 4.89 eV; the index at 589 nm would be 2.02; the Abbe number would be 30.1; a film's efficiency would be 0.0%.", "HSE06's own gap with the coupling is 4.02 eV, where this spectrum takes 4.17."]}, "run_times": {"this_property": ["r²SCAN single point (12 atoms, 64 k-points): 22 s on 4 vCPUs (Intel Xeon).", "HSE06 single point with band energies (12 atoms, 25 k-points, bands at 9 k-points): 81 s on 16 vCPUs (Intel Xeon).", "r²SCAN+SOC single point with band energies (12 atoms, 64 k-points, with a search for the band edges over many further k-points): 31 s on 16 vCPUs (Intel Xeon).", "r²SCAN+SOC single point with independent-particle optics (12 atoms, 64 k-points, 4,096-point k-mesh for the optics, 130 empty bands): 28 min on 32 vCPUs (Intel Xeon).", "r²SCAN single point with independent-particle optics (12 atoms, 64 k-points, 4,096-point k-mesh for the optics, 115 bands): 60 s on 16 vCPUs (AMD EPYC).", "r²SCAN single point with independent-particle optics (12 atoms, 100 k-points, 50-point k-mesh for the optics, 115 bands, k·p interpolation between the k-points): 2.0 min on 4 vCPUs (Intel Xeon).", "Together these used 16 vCPU-hours."]}}